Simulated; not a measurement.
{"formula": "Na2H4Te2O7", "space_group": "P-1", "property": "Seebeck coefficient against doping and temperature", "of": {"carriers": "holes"}, "method": {"name": "Boltzmann equation at a constant relaxation time, on HSE06's bands with spin–orbit coupling, as our own script fitted them to its levels and r²SCAN's", "program": "The DFT code and BoltzTraP2 26.3.1", "known_error": "In our only tests with gaps over 1 eV in r²SCAN, on three oxides and TiCoSb, whose gaps reach 2.2 eV, it fell short of all 14 measured coefficients, typically by a third. Our checks add no k-points between the lines that a note describes, so a value can occasionally be off by several times what they show, above all where many bands cross near an edge, as in a supercell."}, "notes": ["Each mass is that of one parabolic band with as many holes and the same conductivity or Seebeck coefficient.", "The values without an axis are for grains of all orientations side by side. In so low a symmetry the axes are the conductivity's principal ones, which are found anew at each doping and temperature.", "While one sign of carrier conducts, the coefficient depends on how the relaxation time changes with energy, and not on its length. The second set of values has scattering in proportion to the density of states, which in doped crystals missed measurements by more, nearly always falling short, and sometimes had the wrong sign.", "Doping only moves the Fermi level in the static crystal's bands, which is crude at 10²¹ per cm³. Phonon drag and polarons are left out, and whether the crystal can be so doped or so heated isn't calculated.", "The remaining notes are on the crystal's structure and ground state.", "The gap in r²SCAN is typically 20 to 30% too narrow, by our tests."], "caution": "Some of these results are doubtful; see the notes after them.", "values": {"net_doping_per_cm3": [1e+18, 1e+19, 1e+20, 1e+21], "seebeck_coefficient_microvolt_per_K": {"300 K": [711, 513, 316, 123], "600 K": [765, 566, 368, 169], "900 K": [796, 598, 399, 201]}, "seebeck_coefficient_with_scattering_by_density_of_states_microvolt_per_K": {"300 K": [673, 475, 280, 113], "600 K": [767, 568, 371, 184], "900 K": [817, 619, 421, 229]}, "seebeck_coefficient_by_axis_microvolt_per_K": {"best conducting": {"300 K": [715, 517, 320, 130], "600 K": [773, 575, 376, 179], "900 K": [806, 608, 409, 211]}, "second": {"300 K": [712, 514, 316, 116], "600 K": [749, 550, 351, 145], "900 K": [770, 571, 372, 169]}, "third": {"300 K": [690, 492, 294, 99], "600 K": [738, 540, 341, 140], "900 K": [763, 565, 366, 165]}}, "conductivity_over_relaxation_time_1e18_per_ohm_m_s": {"300 K": [0.0061, 0.061, 0.59, 5.0], "600 K": [0.0043, 0.043, 0.43, 3.8], "900 K": [0.0036, 0.036, 0.35, 3.3]}, "conductivity_over_relaxation_time_by_axis_1e18_per_ohm_m_s": {"best conducting": {"300 K": [0.012, 0.12, 1.2, 10], "600 K": [0.0091, 0.091, 0.91, 8.3], "900 K": [0.0079, 0.079, 0.78, 7.4]}, "second": {"300 K": [0.0035, 0.035, 0.34, 2.9], "600 K": [0.0024, 0.024, 0.23, 2.0], "900 K": [0.0018, 0.018, 0.17, 1.5]}, "third": {"300 K": [0.0024, 0.024, 0.23, 1.8], "600 K": [0.0014, 0.014, 0.14, 1.1], "900 K": [0.001, 0.01, 0.1, 0.87]}}, "fermi_level_below_the_valence_band_top_eV": {"300 K": [-0.16, -0.1, -0.04, 0.04], "600 K": [-0.37, -0.25, -0.13, 0.01], "900 K": [-0.59, -0.41, -0.23, -0.03]}, "conductivity_mass_in_electron_masses": {"300 K": [4.6, 4.7, 4.7, 5.6], "600 K": [6.5, 6.5, 6.6, 7.4], "900 K": [7.9, 7.9, 8.0, 8.6]}, "seebeck_mass_in_electron_masses": {"300 K": [5.4, 5.4, 5.4, 4.7], "600 K": [4.1, 4.1, 4.1, 3.7], "900 K": [3.5, 3.5, 3.4, 3.2]}, "highest_power_factor_over_relaxation_time_1e10_W_per_m_K2_s": {"300 K": 9.0, "600 K": 11, "900 K": 13}, "doping_at_that_power_factor_per_cm3": {"300 K": 5e+20, "600 K": 8e+20, "900 K": 1e+21}, "seebeck_coefficient_at_that_power_factor_microvolt_per_K": {"300 K": 184, "600 K": 192, "900 K": 201}, "gap_of_these_bands_eV": 4.97}, "structure": {"cell": {"a": 5.6, "b": 6.142, "c": 11.624, "alpha": 93.19, "beta": 92.28, "gamma": 102.51}, "sites": [["Na", "2i", 0.1022, 0.2777, 0.0498], ["Na", "2i", 0.395, 0.7184, 0.4332], ["H", "2i", 0.0896, 0.3932, 0.8089], ["H", "2i", 0.226, 0.4679, 0.6392], ["H", "2i", 0.3025, 0.5856, 0.8629], ["H", "2i", 0.4483, 0.6578, 0.687], ["Te", "2i", 0.0455, 0.9884, 0.637], ["Te", "2i", 0.4552, 0.9343, 0.1375], ["O", "2i", 0.0338, 0.7405, 0.3232], ["O", "2i", 0.1497, 0.484, 0.8814], ["O", "2i", 0.2293, 0.0513, 0.5025], ["O", "2i", 0.2656, 0.9977, 0.9489], ["O", "2i", 0.3686, 0.5762, 0.6153], ["O", "2i", 0.3804, 0.1053, 0.7181], ["O", "2i", 0.4176, 0.2218, 0.1773]], "relaxed_in": "r²SCAN", "starting_structure": "a measured one from the Crystallography Open Database"}, "ground_state": {"method": "r²SCAN", "program": "dft", "energy_above_hull_meV_per_atom": 0, "magnetic_order": "none"}, "notes_on_the_results": {"notes": ["The bands are r²SCAN's, corrected by a fit to HSE06's own levels at 37 k-points. Near the edges the fit misses a point that is left out of it by about 3 meV, on average.", "The bands have a gap of 4.97 eV, against a gap of 4.13 eV in r²SCAN with spin–orbit coupling.", "Within 0.3 eV of their top, the valence bands have maxima at a point near k = (0.31, 0.42, −0.5) (2 valleys) and at the zone-boundary point k = (0.5, −0.5, 0) (one valley, 0.17 eV lower). Here k is in the reciprocal axes of the conventional cell. Valleys with a barrier of under 15 meV between them count as one. Where two bands cross, the interpolation can make the crossing look like a valley.", "The sums count the calculated bands' states within 1.2 eV of the band edges, with BoltzTraP2's limit on the Fermi function's argument (fd._FD_XMAX) set to 60. For the second set, our script finds the mean squared velocity at each energy in bins of 0.005 meV, on up to eight randomly shifted k-meshes.", "BoltzTraP2 interpolated the bands from 1,764 k-points that symmetry leaves distinct, and misses further points near the edges by about 1 meV. The crystal's lattice planes lie up to 11.6 Å apart, so each k-point near a band edge was put on a line of 16 across the zone, at right angles to those planes. As a check, the sums were repeated with lines of half as many, and with a Fourier series that is smoother from one line to the next, each time with other random shifts. That changes the given tables of Seebeck coefficients and conductivities by 1% or less, with a coefficient's size taken as at least 86 μV/K and at most 500.", "The highest power factor is sought among the dopings of 10¹⁷ to 10²¹ per cm³ that give the coefficient the carriers' own sign, and leave the Fermi level within 0.5 eV of the gap. At 900 K it is still rising at one of those limits."]}, "run_times": {"this_property": ["r²SCAN+SOC single point with band energies, 8 runs (30 atoms, 24 k-points): from 44 s (bands at 7 k-points) to 2.1 min (bands at 67 k-points) on 16 vCPUs (Intel Xeon), summing to 10 min.", "Gaussian-process model of a hybrid's correction to the bands, 3 runs: 2 s each on 4 vCPUs (Intel Xeon), summing to 6 s.", "HSE06+SOC single point with band energies, 4 runs (30 atoms, 12 k-points, light settings): from 2.2 min (bands at 6 k-points) to 3.7 min (bands at 9 k-points) on 32 vCPUs (Intel Xeon), summing to 11 min.", "r²SCAN+SOC single point with band energies, 19 runs (30 atoms, 24 k-points): from 61 s to 2.4 min (both of those: bands at 76 k-points) on 16 vCPUs (Intel Xeon), summing to 28 min.", "BoltzTraP2, band interpolation and Boltzmann transport, 3 runs (30 atoms, 14 bands): from 42 s (884 irreducible k-points) to 97 s (1,764 irreducible k-points) on 4 vCPUs (Intel Xeon), summing to 3.8 min.", "BoltzTraP2, band interpolation and search for valleys (30 atoms, 14 bands, 323 irreducible k-points): 4 s on 4 vCPUs (Intel Xeon).", "Together these used 17 vCPU-hours."]}}